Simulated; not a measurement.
{"property": "how strain changes a point defect's energies", "host": "fcc Pt", "formula": "Pt", "defect": "Cu on a site of Pt", "symbol": "Cu_Pt", "method": "Plane-wave PAW DFT, in a supercell of 108 sites with 6×6×6 k-points, Methfessel–Paxton smearing of 0.2 eV and the defect's own symmetry, at 0 K and without vibrations, dispersion or spin–orbit coupling. It started on that site and was rattled and relaxed, and no other site was searched. PBEsol relaxed the atoms to 0.005 eV/Å without strain, and to 0.01 at each strain of the series. r²SCAN and RPBE each moved the atoms again, without strain. Each method has its own lattice and elastic constants, and its cutoff's middle is 390 eV in PBEsol, 570 eV in r²SCAN and 390 eV in RPBE. Each relaxed cell was searched for lower electronic states of that symmetry. A strained one starts from the unstrained structure and magnetic order, so another form may come lower under strain. Dipoles come from the stress less the perfect supercell's, averaged over the defect's own symmetry.", "known_error": "On about 4×4×4 k-points the main method (PBEsol, or RPBE in Fe, Co and Ni) missed 63 measured volumes of solutes and vacancies in elemental metals by just over 25% of their mean size on average, with every clear sign right, which narrowly fails a mark that was set beforehand. It was worst in iron and for both vacancies that were checked, whose contractions came out about twice the measured ones. No compound was checked. The series' departures from straight lines depend on the k-mesh, and are unsure.", "definitions": "Strain and stress are positive in tension. The conventional cell's a lies along x and its b in the plane of x and y, and tensors are listed as xx, yy, zz, yz, xz and xy. The elastic dipole is minus the formation energy's slope in the strain, with the atoms' chemical potentials fixed. The relaxation volume is that energy's slope in the pressure, where 1 Å³ is 6.24 meV/GPa. It's the crystal's change of volume at a fixed number of sites. An atom's listed neighbours are only its nearest, and may leave out bonds that are over about a tenth longer. Under biaxial strain the crystal is a film on the named plane with a free face, and under uniaxial stress a bar along the named direction with free sides, both by linear elasticity.", "notes": ["r²SCAN has no value for the defect, since the perfect supercell fell into another electronic state."], "host_crystal": {"space_group": "Fm-3m", "a_b_c_Å": {"PBEsol": [3.918, 3.918, 3.918], "r²SCAN": [3.94, 3.94, 3.94], "RPBE": [3.992, 3.992, 3.992]}, "volume_per_atom_Å3": {"PBEsol": 15.03, "r²SCAN": 15.29, "RPBE": 15.91}, "bulk_modulus_GPa": {"PBEsol": 288, "r²SCAN": 272, "RPBE": 231}, "elastic_constants_in_PBEsol_GPa": {"C11": 359, "C12": 253, "C44": 76}}, "structure_in_PBEsol": {"point_group_within_0.04_Å": "m-3m", "in_words": "One Cu has 12 Pt at 2.73 Å, and lies on a site of Pt, which in the perfect crystal has 12 neighbours at a mean 2.77 Å.", "nearest_atoms_Å": ["Cu 0.00 0.00 0.00", "Pt 1.93 1.93 0.00", "Pt 1.93 0.00 1.93", "Pt 1.93 0.00 -1.93", "Pt -1.93 1.93 0.00", "Pt -1.93 -1.93 0.00", "Pt 0.00 -1.93 -1.93", "Pt -1.93 0.00 1.93", "Pt 0.00 1.93 1.93", "Pt 0.00 -1.93 1.93", "Pt 1.93 -1.93 0.00", "Pt -1.93 0.00 -1.93", "Pt 0.00 1.93 -1.93"]}, "Bader_charges_and_volumes_in_PBEsol": "Cu +0.42 e and 10.1 Å³", "elastic_dipole_eV": {"PBEsol": [-5.7, -5.7, -5.7, 0.0, 0.0, 0.0], "RPBE": [-4.4, -4.4, -4.4, 0.0, 0.0, 0.0]}, "relaxation_volume_Å3": {"PBEsol": -3.2, "RPBE": -3.1}, "slopes_of_the_formation_energy": {"meV_per_%_of_biaxial_strain": {"(1 1 1)": {"PBEsol": 45, "RPBE": 33}}, "meV_per_%_of_strain_under_uniaxial_stress": {"[1 0 0]": {"PBEsol": 10, "RPBE": 8}}}, "agreement_of_the_methods": "Each of the defect's volumes and slopes has 2 methods. Of the 3 that aren't close to zero, they agree on every sign, and their range is a median 24% of the largest size.", "series_in_PBEsol": {"hydrostatic_pressure": {"volume_change_%": [-1.5, 0.0, 1.5], "pressure_GPa": [4.5, 0.0, -4.13], "defect": {"change_in_formation_energy_meV": [-90, 0, 81], "mean_distance_from_Cu_to_its_12_nearest_Pt_Å": [2.72, 2.734, 2.748]}}, "biaxial_strain_on_(1 1 1)": {"strain_%": [-2.0, -1.0, 0.0, 1.0, 2.0], "stress_GPa": [-8.05, -3.65, 0.0, 3.17, 6.1], "volume_change_per_unit_strain": 0.78, "defect": {"change_in_formation_energy_meV": [-96, -46, 0, 44, 88], "mean_distance_from_Cu_to_its_12_nearest_Pt_Å": [2.719, 2.727, 2.734, 2.742, 2.749]}}, "uniaxial_stress_along_[1 0 0]": {"strain_%": [-1.0, 0.0, 1.0], "stress_GPa": [-1.44, 0.0, 1.56], "volume_change_per_unit_strain": 0.17, "defect": {"change_in_formation_energy_meV": [-10, 0, 9], "mean_distance_from_Cu_to_its_12_nearest_Pt_Å": [2.732, 2.734, 2.736]}}}, "run_times": ["PBEsol relaxation, in the DFT code (108 atoms): 44 s on 32 vCPUs (AMD EPYC).", "PBEsol relaxation and search for lower states of the perfect supercell, in the DFT code (108 atoms): 134 s on 32 vCPUs (AMD EPYC).", "PBEsol relaxation and search for lower states, in the DFT code (108 atoms): 367 s on 32 vCPUs (AMD EPYC 9755).", "PBEsol relaxations and searches for lower states under strain of the perfect supercell, in the DFT code, 3 runs (108 atoms): 250 to 913 s each on 32 vCPUs (AMD EPYC).", "PBEsol relaxations and searches for lower states under strain, in the DFT code, 3 runs (108 atoms): 596 to 2,097 s each on 32 vCPUs (AMD EPYC 9755).", "r²SCAN relaxation and search for lower states of the perfect supercell, in the DFT code (108 atoms): 487 s on 32 vCPUs (Intel Xeon).", "r²SCAN relaxation and search for lower states, in the DFT code (108 atoms): 1,391 s on 32 vCPUs (AMD EPYC 9755).", "RPBE relaxation and search for lower states of the perfect supercell, in the DFT code (108 atoms): 155 s on 32 vCPUs (AMD EPYC).", "RPBE relaxation and search for lower states, in the DFT code (108 atoms): 704 s on 32 vCPUs (AMD EPYC 9755)."]}